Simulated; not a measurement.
{"formula": "NaAuO", "space_group": "I4/mmm", "property": "band gap", "method": {"name": "HSE06, without phonons or spin–orbit coupling, but for the values that name the coupling", "program": "dft", "known_error": "In our tests on 150 semiconductors to which it gave 1 to 4 eV, HSE06 missed the measured gap by 0.3 eV on average, and was up to about 1 eV too narrow in ionic ones."}, "notes": ["HSE06's band edges were sought on its k-mesh, at points where the ground state's bands lie at or near their edges, and where its own levels pointed to a narrower gap. So a place that symmetry doesn't fix is usually taken from those bands, and is only rough.", "The change that spin–orbit coupling makes to the gap is from HSE06 made self-consistent with it.", "In our tests on 16 gaps under 4 eV, HSE06 with the coupling was 0.2 eV narrower than measured on average, and it can be 1 eV narrower in an ionic crystal.", "Coordinates of k are in the reciprocal axes of the conventional cell."], "values": {"band_gap_eV": 2.08, "gap_type": "indirect", "valence_top_at": "zone-boundary point k = (1, 0, 0)", "conduction_bottom_at": "near k = (0, 0, 0.52)", "least_direct_gap_eV": 2.72, "least_direct_gap_at": "Γ", "band_gap_with_spin_orbit_eV": 1.92, "least_direct_gap_with_spin_orbit_eV": 2.34}, "structure": {"cell": {"a": 9.278, "c": 4.697}, "sites": [["Na", "8i", 0.3297, 0, 0], ["Au", "8h", 0.3383, 0.3383, 0], ["O", "8j", 0.1891, 0.5, 0]], "relaxed_in": "r²SCAN", "starting_structure": "a calculated one, made by putting other elements into a structure from the Materials Project or the Crystallography Open Database and relaxing it with the learned potential PET-OMat"}, "ground_state": {"method": "r²SCAN", "program": "dft", "energy_above_hull_meV_per_atom": 3, "band_gap_eV": 1.63, "band_gap_with_spin_orbit_eV": 1.49, "magnetic_order": "none"}, "run_times": {"this_property": ["HSE06 single point with band energies, 2 runs (12 atoms): 15 s (45 k-points, bands at 6 k-points) and 21 s (24 k-points, bands at 1 k-point) on 16 vCPUs (Intel Xeon).", "HSE06+SOC single point with band energies (12 atoms, 24 k-points, bands at 1 k-point): 92 s on 16 vCPUs (Intel Xeon).", "Together these used 34 vCPU-minutes."]}}